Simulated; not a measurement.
{"formula": "BaFe2Cl8", "space_group": "C2/c", "property": "magnetic ground state among collinear orders", "method": {"name": "r²SCAN+U+rVV10 (U = 2.5 eV on Fe)", "program": "dft", "known_error": "On oxides and halides with a U in our tests, it told rightly whether a magnet has a net moment or is an antiferromagnet in 158 of 184, missed measured ordered moments by 0.3 μB on average, and gave an order to 10 of 11 that really have none. Its competing phases and elements may have used any of our builds. Put on one zero, their energies agreed within 0.13 meV per atom in nine of ten, but about one magnetic run in fifty ended in another state."}, "notes": ["The moments are spins alone, and a site's is that within a sphere whose radius is about 0.4 of its atom's shortest bond.", "A label such as Cl1 counts that element's sites, in the structure's order.", "In our tests on five chlorides and bromides, the gap in r²SCAN with a U was up to 1.5 eV too narrow."], "caution": "Some of these results are doubtful; see the notes after them.", "structure": {"cell": {"a": 19.551, "b": 7.243, "c": 12.785, "beta": 133.29}, "sites": [["Ba", "4e", 0, 0.134, 0.25], ["Fe", "8f", 0.1008, 0.2827, 0.6853], ["Cl", "8f", 0.0487, 0.2006, 0.9562], ["Cl", "8f", 0.1256, 0.4408, 0.2782], ["Cl", "8f", 0.1444, 0.2844, 0.5656], ["Cl", "8f", 0.18, 0.0694, 0.8545]], "relaxed_in": "r²SCAN+U+rVV10 (U = 2.5 eV on Fe)", "starting_structure": "a calculated one from the Alexandria database"}, "values": {"magnetic_order": "antiferromagnetic", "kind_of_order_is_decided_in_this_method": true, "net_moment_μB_per_formula_unit": 0.0, "site_moments_μB": {"Fe": [3.9, -3.9], "Cl1": [0.15, -0.15], "Cl2": [0.14, -0.14], "Cl3": [0.14, -0.14], "Cl4": [0.15, -0.15]}, "list_of_orders": [{"order": "spins opposed in all of the Fe–Fe pairs at 4.72 Å, none at 5.23 Å, all at 5.40 Å and none at 5.88 Å", "energy_meV_per_magnetic_atom": -5.4}, {"order": "the ground state's order (spins opposed in none of the Fe–Fe pairs at 4.72 Å, all at 5.23 Å, none at 5.40 Å and none at 5.88 Å)", "energy_meV_per_magnetic_atom": -5.3}, {"order": "spins opposed in none of the Fe–Fe pairs at 4.72 Å, all at 5.23 Å, all at 5.40 Å and half at 5.88 Å", "energy_meV_per_magnetic_atom": -4.9}, {"order": "spins opposed in all of the Fe–Fe pairs at 4.72 Å, all at 5.23 Å, all at 5.40 Å and all at 5.88 Å", "energy_meV_per_magnetic_atom": -4.8}, {"order": "parallel spins", "energy_meV_per_magnetic_atom": 0}]}, "ground_state": {"method": "r²SCAN+U+rVV10", "program": "dft", "energy_above_hull_meV_per_atom": 37}, "notes_on_the_results": {"notes": ["By their coarse meshes of k-points, the list's energies can be several meV off.", "The crystal's relaxation moved far from the starting structure.", "Spins are parallel out to 4.72 Å, and opposed in all of the Fe–Fe pairs at 5.22 Å and in none at 5.40 Å. The spins form alternating (1 1 −2) layers, 2.2 Å apart.", "This is the lowest state found from 16 collinear starts. The list's distances and energies, per Fe, are from rougher runs with fewer k-points, on the structure relaxed from parallel spins. With the two compared states relaxed and with the full k-points, this state lies 5.4 meV per Fe below parallel spins. The order that is lowest in the list has no final run to set against this one, so the pattern of the opposed spins is in doubt. The list leaves out further states, from −4.0 up."]}}